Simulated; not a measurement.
{"formula": "V2RuIr", "space_group": "Cmcm", "property": "plasma frequency and Fermi velocity", "method": {"name": "r²SCAN", "program": "The DFT code and BoltzTraP2 26.3.1", "known_error": "In our tests on 28 metals, its plasma frequencies missed the measured ones by 13% in the median and were mostly too high, most of all in the magnets Fe and FeSn, at 1.7 and 2.6 times the measured."}, "notes": ["BoltzTraP2 interpolated the bands from 1096 irreducible k-points. The sums over the Fermi surface are at 300 K, without spin–orbit coupling. The plasma frequency is Drude's, unscreened. All electrons are taken to have one mean free path λ, which isn't calculated. Correlations that make electrons heavier are left out.", "These are the figures of the magnetic order that is given, and can change much with that order.", "The remaining notes are on the crystal's structure and ground state.", "r²SCAN can give a metal moments that are too large, or that the real one lacks, and can choose the wrong order."], "values": {"plasma_frequency_eV": 3.4, "rms_fermi_velocity_1e5_m_per_s": 3.55, "resistivity_times_mean_free_path_1e-16_ohm_m2": 18.1, "lowest_plasma_frequency_eV": 2.76, "highest_plasma_frequency_eV": 4.2, "resistivity_times_mean_free_path_along_best_axis_1e-16_ohm_m2": 13.1, "resistivity_times_mean_free_path_along_worst_axis_1e-16_ohm_m2": 24.5}, "structure": {"cell": {"a": 5.788, "b": 6.605, "c": 5.676}, "sites": [["V", "8e", 0.2144, 0, 0], ["Ru", "4c", 0, 0.2808, 0.25], ["Ir", "4c", 0, 0.7187, 0.25]], "relaxed_in": "r²SCAN", "starting_structure": "a calculated one from the Alexandria database"}, "ground_state": {"method": "r²SCAN", "program": "dft", "energy_above_hull_meV_per_atom": 0, "magnetic_order": "antiferromagnetic"}, "notes_on_the_results": {"notes": ["The plasma frequency is 4.20 eV along c, 3.09 along b and 2.76 along a, with a root mean square of 3.40. On their own k-mesh, these sums have 0.48 states per eV and atom at the Fermi level.", "The resistivity times λ is 13.1 × 10⁻¹⁶ Ω m² along c, 20.6 along b and 24.5 along a, with a harmonic mean of 18.1."]}, "run_times": {"this_property": ["r²SCAN single point with band energies, 10 runs (16 atoms, 432 k-points, spin-polarised): from 28 s (bands at 213 k-points) to 61 s (bands at 320 k-points) on 16 vCPUs, summing to 7.5 min.", "BoltzTraP2, band interpolation and Boltzmann transport, 4 runs (16 atoms, 20 bands): from 7 s (72 irreducible k-points) to 10 s (425 irreducible k-points) on 4 vCPUs (AMD EPYC), summing to 34 s.", "Together these used 2.0 vCPU-hours."]}}